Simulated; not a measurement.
{"formula": "BaHBr", "space_group": "P4/nmm", "property": "electric field gradients and quadrupole couplings", "method": {"name": "r²SCAN+rVV10", "program": "dft", "known_error": "In our tests on 74 crystals, 83 quadrupole couplings of various elements lay typically 10% from the measured ones, and within 25% four times in five, though small ones can be far off."}, "notes": ["The gradients are for atoms at rest. Vzz is the tensor's principal value of largest size. A coupling is the size of eQVzz/h, for the isotope's tabulated quadrupole moment Q (Stone, IAEA, INDC(NDS)-0833, 2021).", "Our tests had no ²H.", "The remaining notes are on the crystal's structure and ground state.", "The gap in r²SCAN+rVV10 is typically 20 to 30% too narrow, by our tests."], "values": {"sites": {"Ba": {"Vzz_1e21_V_per_m2": 2.32, "asymmetry": 0.0, "isotope": "137Ba", "quadrupole_coupling_size_MHz": 13.2, "highest_NQR_line_MHz": 6.62}, "H": {"Vzz_1e21_V_per_m2": -0.026, "asymmetry": 0.0, "isotope": "2H", "quadrupole_coupling_size_MHz": 0.0018, "highest_NQR_line_MHz": 0.0013}, "Br": {"Vzz_1e21_V_per_m2": -0.96, "asymmetry": 0.0, "Vzz_axis": "along c (towards a neighbouring Ba)", "isotope": "79Br", "quadrupole_coupling_size_MHz": 7.18, "highest_NQR_line_MHz": 3.59}}}, "structure": {"origin_choice": 2, "cell": {"a": 4.52, "c": 7.32}, "sites": [["Ba", "2c", 0.25, 0.25, 0.1943], ["H", "2a", 0.75, 0.25, 0], ["Br", "2c", 0.25, 0.25, 0.6568]], "relaxed_in": "r²SCAN+rVV10", "starting_structure": "a measured one from the Crystallography Open Database"}, "ground_state": {"method": "r²SCAN+rVV10", "program": "dft", "energy_above_hull_meV_per_atom": 0, "magnetic_order": "none"}, "notes_on_the_results": {"notes": ["By Löwdin's projections, Br's p orbital along the axis of Vzz holds 1.80 electrons, and the two across it 1.80 each on average. These counts move charge from anions to cations, so they compare only between sites with like neighbours, and to about 0.03 electron. In our tests an imbalance of under 0.2 electron followed the gradient poorly."]}, "run_times": {"this_property": ["r²SCAN+rVV10 single point with electric field gradients (6 atoms, 256 k-points): 14 s on 4 vCPUs (Intel Xeon).", "r²SCAN+rVV10 single point (6 atoms, 256 k-points): 7 s on 4 vCPUs (AMD EPYC).", "Together these used 84 vCPU-seconds."]}}